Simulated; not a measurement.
{"formula": "Sr2Ca2IrO6", "space_group": "C2", "property": "magnetic ground state among collinear orders", "method": {"name": "r²SCAN", "program": "The DFT code, and the DFT code for spin–orbit coupling, in r²SCAN's locally collinear form", "known_error": "On insulators without a U in our tests, it told rightly whether a magnet has a net moment or is an antiferromagnet in 124 of 135, missed measured ordered moments by 0.4 μB on average, and gave an order to 9 of 22 that really have none. Its competing phases and elements may have used one too. Put on one zero, their energies agreed within 0.13 meV per atom in nine of ten, but about one magnetic run in fifty ended in another state."}, "notes": ["The moments are spins alone, and a site's is that within a sphere whose radius is about 0.4 of its atom's shortest bond. That holds only a third to three quarters of a 4d or 5d ion's spin.", "A label such as O3 counts that element's sites, in the structure's order.", "The values with spin–orbit coupling rest on a further run, with no atom moved and the spins started along c. All the others leave it out.", "The ground state's two gaps alone don't show whether spin–orbit coupling has inverted the bands.", "The magnetic orders were compared without spin–orbit coupling, which is strong on Ir, and can change which is lowest."], "caution": "Some of these results are doubtful; see the notes after them.", "structure": {"cell": {"a": 9.468, "b": 9.608, "c": 6.675, "beta": 92.47}, "sites": [["Sr", "2a", 0, 0, 0], ["Sr", "2b", 0, 0.2333, 0.5], ["Sr", "4c", 0.1792, 0.5499, 0.6376], ["Ca", "2a", 0, 0.3652, 0], ["Ca", "2b", 0, 0.8668, 0.5], ["Ca", "4c", 0.1743, 0.6865, 0.1424], ["Ir", "4c", 0.2478, 0.8658, 0.7533], ["O", "4c", 0.0617, 0.7595, 0.8054], ["O", "4c", 0.0691, 0.4752, 0.2945], ["O", "4c", 0.1359, 0.0383, 0.6739], ["O", "4c", 0.1363, 0.1957, 0.1673], ["O", "4c", 0.2329, 0.8007, 0.4625], ["O", "4c", 0.238, 0.422, 0.9584]], "relaxed_in": "r²SCAN", "starting_structure": "a calculated one from the Materials Project"}, "values": {"magnetic_order": "ferromagnetic", "kind_of_order_is_decided_in_this_method": false, "net_moment_μB_per_formula_unit": 1.0, "magnetisation_T": 0.077, "site_moments_μB": {"Ir": 0.46, "O3": 0.07, "O4": 0.06, "O5": 0.08, "O6": 0.08}, "with_spin_orbit": {"sizes_of_spin_moments_μB": {"Ir": 0.12}, "net_spin_moment_μB_per_formula_unit": 0.17}, "without_it_on_the_same_k_points": {"sizes_of_spin_moments_μB": {"Ir": 0.47}, "net_spin_moment_μB_per_formula_unit": 1.0}, "list_of_orders": [{"order": "parallel spins", "energy_meV_per_magnetic_atom": 0}, {"order": "spins opposed in none of the Ir–Ir pairs at 5.66 Å, none at 5.68 Å and half at 5.82 Å", "energy_meV_per_magnetic_atom": 0.9}, {"order": "spins opposed in all of the Ir–Ir pairs at 5.66 Å, none at 5.68 Å and none at 5.82 Å", "energy_meV_per_magnetic_atom": 1.1}, {"order": "spins opposed in none of the Ir–Ir pairs at 5.66 Å, all at 5.68 Å and all at 5.82 Å", "energy_meV_per_magnetic_atom": 1.3}]}, "measured": ["Measured on Ca2Sr2IrO6 (K4CdCl6-derived rhombohedral, R-3): ordered moment 0.66 μB (single crystal, for Ir, single-crystal neutron diffraction refinement)."], "ground_state": {"method": "r²SCAN", "program": "The DFT code, and the DFT code for spin–orbit coupling, in r²SCAN's locally collinear form", "energy_above_hull_meV_per_atom": 21}, "notes_on_the_results": {"notes": ["By their coarse meshes of k-points, the list's energies can be several meV off.", "The magnetic order is undecided, since the lowest states are too close to rank with confidence. One of them has opposed spins and no net moment, and the values are for another.", "This is the lowest state found from 11 collinear starts. The list's distances and energies, per Ir, are from rougher runs with fewer k-points, on the structure relaxed from parallel spins. With the full k-points, and relaxed only where that promised a gain, the best other state lies 0.8 meV per Ir higher. The gap depends on the order: in r²SCAN and on the same k-points, another state, with opposed spins and no net moment, has a gap of 0.27 eV. The list leaves out further states, from +1.5 up.", "Without a U, the gap in r²SCAN of a compound with moments on an open d shell can be several times too narrow.", "The two runs' gaps are 0.30 eV with the coupling and 0.07 eV without it. The gap with the coupling is given as it stands, so its difference from the ground state's own gap includes the change of PAW data. With the coupling, single spins ended up to 73° from their starting order and axis, so its changes include that.", "With spin–orbit coupling, Ir's spin density can point many ways within each atom, and r²SCAN has no unique form for that. The run with it takes the locally collinear form, which follows the spin's direction at each point. The gap and Ir's spin can depend strongly on that choice, and on the code. The projected form, which is the DFT code's default and takes only the spin along one axis, tends to give narrower gaps, and the multicollinear form wider ones. None is known to be the most accurate.", "The integral of the spin density's size, whatever its direction, is 1.04 μB per formula unit with the coupling and 1.08 without it."]}}